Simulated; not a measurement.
{"formula": "Y7Ni2Se2", "space_group": "Imm2", "property": "plasma frequency and Fermi velocity", "method": {"name": "r²SCAN", "program": "The DFT code and BoltzTraP2 26.3.1", "known_error": "In our tests on 28 metals, its plasma frequencies missed the measured ones by 13% in the median and were mostly too high, most of all in the magnets Fe and FeSn, at 1.7 and 2.6 times the measured."}, "notes": ["BoltzTraP2 interpolated the bands from 359 irreducible k-points. The sums over the Fermi surface are at 300 K, without spin–orbit coupling. The plasma frequency is Drude's, unscreened. All electrons are taken to have one mean free path λ, which isn't calculated. Correlations that make electrons heavier are left out.", "These are the figures of the magnetic order that is given, and can change much with that order."], "caution": "The crystal's structure or ground state is in some doubt; see the notes after the results.", "values": {"plasma_frequency_eV": 1.93, "rms_fermi_velocity_1e5_m_per_s": 2.3, "resistivity_times_mean_free_path_1e-16_ohm_m2": 33.3, "lowest_plasma_frequency_eV": 1.01, "highest_plasma_frequency_eV": 2.99, "resistivity_times_mean_free_path_along_best_axis_1e-16_ohm_m2": 14.9, "resistivity_times_mean_free_path_along_worst_axis_1e-16_ohm_m2": 99.5, "spin_polarisation_of_current_percent": 26}, "structure": {"cell": {"a": 3.803, "b": 15.174, "c": 9.437}, "sites": [["Y", "2a", 0, 0, 0], ["Y", "4d", 0, 0.1231, 0.4051], ["Y", "4d", 0, 0.313, 0.6065], ["Y", "4d", 0, 0.3622, 0.2558], ["Ni", "4d", 0, 0.2412, 0.9117], ["Se", "2a", 0, 0, 0.6533], ["Se", "2b", 0, 0.5, 0.7508]], "relaxed_in": "r²SCAN", "starting_structure": "a calculated one from the Open Quantum Materials Database"}, "ground_state": {"method": "r²SCAN", "program": "dft", "energy_above_hull_meV_per_atom": 29, "magnetic_order": "ferromagnetic", "kind_of_order_is_decided_in_this_method": false}, "notes_on_the_results": {"notes": ["The plasma frequency is 2.99 eV along a, 1.11 along c and 1.01 along b, with a root mean square of 1.93.", "The resistivity times λ is 14.9 × 10⁻¹⁶ Ω m² along a, 76.6 along c and 99.5 along b, with a harmonic mean of 33.3.", "The mean plasma frequency is 1.54 eV for the majority spin and 1.17 eV for the minority spin, which add in squares. In these sums the two spins have 0.43 and 0.24 states per eV and atom, with root-mean-square velocities of 2.28 and 2.34 × 10⁵ m/s. With one relaxation time, the current's spin polarisation is 26%, in favour of the majority spin.", "The remaining notes are on the crystal's structure and ground state.", "The magnetic order is undecided, since the lowest states are too close to rank with confidence. DFT often gives a metal weak moments that the real one lacks, so this one's may not be real."]}, "run_times": {"this_property": ["r²SCAN single point with band energies, 5 runs (11 atoms, 320 k-points, spin-polarised): from 77 s (bands at 60 k-points) to 2.9 min (bands at 359 k-points) on 16 vCPUs (AMD EPYC), summing to 11 min.", "BoltzTraP2, band interpolation and Boltzmann transport, 3 runs (11 atoms, 15 bands): from 4 s (60 irreducible k-points) to 7 s (359 irreducible k-points) on 4 vCPUs (AMD EPYC), summing to 16 s.", "Together these used 2.9 vCPU-hours."]}}